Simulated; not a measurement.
{"formula": "SmBiW2O9", "space_group": "Pnma", "property": "relaxed structure and ground state", "method": {"name": "BEEF-vdW", "program": "VASP 6.6.1", "in_general": "The crystal is relaxed with density functional theory in VASP, a plane-wave PAW code, using BEEF-vdW, a nonlocal van der Waals functional that was trained on molecules, solids and surfaces, with spin. DFT starts from a learned potential's guess (PET-MAD or PET-OMat) where that lies near the starting structure, and from the starting structure too where the guess goes far. A few collinear magnetic orders are tried wherever a moment survives, and the relaxation keeps the starting symmetry unless such an order lowers it. All this is at 0 K, for perfectly ordered crystals, without zero-point energy, spin–orbit coupling or a Hubbard U. VASP gives the energies, forces and stresses, and our own optimiser moves the atoms and the cell, with the stress corrected for the finite cutoff.", "caveats": ["Sm's empty 4f level may really lie below the conduction band, and narrow the gap.", "Holding 4f in the core can leave false steps in formation energy against La and Lu, which keep it in the valence. We haven't measured them in BEEF-vdW. A frozen 4f shell overstates the lanthanides' contraction. In our r²SCAN tests against measured cells, insulators' volumes were typically 2% too large with Pr or Nd and 1 to 2% too small with Dy to Tm, against 0.5% too large with Y, La or Lu.", "Spin–orbit coupling, which is left out, may narrow this gap. In our tests on 266 insulators with bismuth, pooled over methods from PBE and r²SCAN to hybrids and G₀W₀, it took 0.45 eV off the gap in the median, and up to 1.7.", "Our PAW files hold the 4f electrons of Sm in the core, as those of a trivalent ion, so its 4f moments and levels are left out unless a method treats that shell by name."]}, "notes": ["Sm is calculated as trivalent, with its 4f electrons held in the core, so their moment and levels are left out."], "structure": {"cell": {"a": 32.907, "b": 5.746, "c": 4.077}, "sites": [["Sm", "4c", 0.1674, 0.25, 0.2325], ["Bi", "4c", 0.0265, 0.25, 0.7989], ["W", "4c", 0.2936, 0.25, 0.3003], ["W", "4c", 0.4211, 0.25, 0.7966], ["O", "4c", 0.2403, 0.25, 0.2241], ["O", "4c", 0.2974, 0.25, 0.7374], ["O", "4c", 0.4267, 0.25, 0.2338], ["O", "8d", 0.0292, 0.5229, 0.2317], ["O", "8d", 0.1121, 0.5057, 0.2331], ["O", "8d", 0.1794, 0.0227, 0.7274]], "relaxed_in": "BEEF-vdW", "starting_structure": "a measured one from the Crystallography Open Database", "before_relaxation": {"space_group": "Pnma", "cell": {"a": 32.38, "b": 5.664, "c": 3.996}, "sites": [["Sm", "4c", 0.1665, 0.25, 0.236], ["Bi", "4c", 0.0275, 0.25, 0.7956], ["W", "4c", 0.294, 0.25, 0.3001], ["W", "4c", 0.4223, 0.25, 0.7982], ["O", "4c", 0.241, 0.25, 0.225], ["O", "4c", 0.2981, 0.25, 0.74], ["O", "4c", 0.4281, 0.25, 0.238], ["O", "8d", 0.028, 0.5203, 0.2371], ["O", "8d", 0.111, 0.5039, 0.24], ["O", "8d", 0.1787, 0.024, 0.733]]}}, "values": {"volume_Å3_per_atom": 14.82, "density_g_per_cm3": 7.51, "formation_energy_eV_per_atom": -2.34, "band_gap_eV": 3.11, "least_direct_gap_eV": 3.21, "magnetic_order_without_4f_moments": "none"}, "measured": ["Measured at an unlisted temperature: a = 32.380 Å, b = 5.664 Å and c = 3.996 Å (Li et al., Dalton Transactions, 2011; COD 7016237). The relaxed volume is 5.2% larger. In the measured cell, the relaxed fractional coordinates put every atom within 0.05 Å of its measured place."], "notes_on_the_results": {"notes": ["Relaxed SmBiW₂O₉: space group Pnma, 52 atoms in the primitive cell, 14.82 Å³ per atom, 7.51 g/cm³", "Neighbours: Sm has 7 O at 2.34 to 2.47 Å [2 more O at 3.10 Å]. Bi has 6 O (2 at 2.25, 2 at 2.36 and 2 at 2.79 Å) [2 more O at 3.27 Å]. W1 has 5 O (4 at 1.78 to 1.82 and 1 at 2.30 Å) [WO₅ trigonal bipyramid]. W2 has 6 O (3 at 1.79 to 1.80 and 3 at 2.11 to 2.30 Å) [WO₆ octahedron, uneven bonds, angles 76 to 103°]. O1 and O5 have 1 W at 1.78 to 1.80 Å and 1 Sm at 2.34 to 2.40 Å. O2 and O3 have 2 W (1 at 1.79 and 1 at 2.30 Å) (170 to 173° apart). O4 has 1 W at 2.11 Å and 3 Bi (1 at 2.25, 1 at 2.36 and 1 at 2.79 Å). O6 has 1 W at 1.82 Å and 2 Sm at 2.44 and 2.47 Å. The shortest Bi–W distance is 3.49 Å, Sm–W 3.61 Å and Bi–Bi 3.74 Å.", "DFT ends in this structure both from the starting structure and from a learned potential's guess.", "Formation energy: −2.340 eV per atom, from rhombohedral Sm (space group R-3m), rhombohedral Bi (space group R-3m), bcc W (space group Im-3m) and O₂ molecules.", "Holding 4f in the core can leave false steps in formation energy against La and Lu, which keep it in the valence. We haven't measured them in BEEF-vdW. A frozen 4f shell overstates the lanthanides' contraction. In our r²SCAN tests against measured cells, insulators' volumes were typically 2% too large with Pr or Nd and 1 to 2% too small with Dy to Tm, against 0.5% too large with Y, La or Lu. Sm's empty 4f level may really lie below the conduction band, and narrow the gap.", "Magnetism: no moments survive from a start with parallel spins. Sm's 4f moment is left out, since its 4f electrons are held in the core.", "Band gap (BEEF-vdW): 3.11 eV, indirect, from a point near k = (0.4, 0.36, 0.5) to a point near k = (0.5, 0, 0.4). The least direct gap is 3.21 eV, at a point near k = (0, 0, 0.43). Spin–orbit coupling, which is left out, may narrow this gap. In our tests on 266 insulators with bismuth, pooled over methods from PBE and r²SCAN to hybrids and G₀W₀, it took 0.45 eV off the gap in the median, and up to 1.7. Here k is in the reciprocal axes of the conventional cell."]}, "run_times": {"this_calculation": ["The learned potential PET-OMat, first guess at the structure, which DFT may not use (52 atoms): 18 s on 4 vCPUs (AMD EPYC).", "VASP, BEEF-vdW single point, 3 runs (52 atoms): from 13 min (18 k-points, spin-polarised, light settings) to 24 min (36 k-points) on 32 vCPUs (AMD EPYC), summing to 52 min.", "The learned potential PET-OMat, finite-difference Hessian to precondition DFT's relaxation, 2 runs (52 atoms): 13 to 22 s each on 4 vCPUs (AMD EPYC).", "VASP, BEEF-vdW relaxation, 2 runs (52 atoms): 47 min (12 k-points, 6 steps) and 54 min (18 k-points, 8 steps) on 32 vCPUs (AMD EPYC).", "VASP, BEEF-vdW single point with band energies (52 atoms, 20 k-points, bands at 91 k-points): 59 min on 32 vCPUs (AMD EPYC).", "Together these used 113 vCPU-hours."]}}